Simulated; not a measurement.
{"formula": "NiIrSe4", "space_group": "C2/m", "property": "plasma frequency and Fermi velocity", "method": {"name": "r²SCAN+rVV10", "program": "The DFT code and BoltzTraP2 26.3.1", "known_error": "In our tests on 28 metals, its plasma frequencies missed the measured ones by 13% in the median and were mostly too high, most of all in the magnets Fe and FeSn, at 1.7 and 2.6 times the measured."}, "notes": ["BoltzTraP2 interpolated the bands from 523 irreducible k-points. The sums over the Fermi surface are at 300 K, without spin–orbit coupling. The plasma frequency is Drude's, unscreened. All electrons are taken to have one mean free path λ, which isn't calculated. Correlations that make electrons heavier are left out."], "values": {"plasma_frequency_eV": 3.41, "rms_fermi_velocity_1e5_m_per_s": 5.3, "resistivity_times_mean_free_path_1e-16_ohm_m2": 24.7, "lowest_plasma_frequency_eV": 2.68, "highest_plasma_frequency_eV": 3.79, "resistivity_times_mean_free_path_along_best_axis_1e-16_ohm_m2": 20.7, "resistivity_times_mean_free_path_along_worst_axis_1e-16_ohm_m2": 37.6}, "structure": {"cell": {"a": 11.828, "b": 3.63, "c": 6.268, "beta": 121.74}, "sites": [["Ni", "2a", 0, 0, 0], ["Ir", "2d", 0, 0.5, 0.5], ["Se", "4i", 0.1265, 0, 0.7981], ["Se", "4i", 0.3785, 0, 0.7217]], "relaxed_in": "r²SCAN+rVV10", "starting_structure": "a calculated one from the Alexandria database"}, "ground_state": {"method": "r²SCAN+rVV10", "program": "dft", "energy_above_hull_meV_per_atom": 39, "magnetic_order": "none"}, "notes_on_the_results": {"notes": ["The plasma frequency is 3.79 eV at 11° from c, 3.64 along b and 2.68 at 11° from the normal to the bc plane, with a root mean square of 3.41. On their own k-mesh, these sums have 0.30 states per eV and atom at the Fermi level.", "The resistivity times λ is 20.7 × 10⁻¹⁶ Ω m² along b, 21.4 at 10° from c and 37.6 at 10° from the normal to the bc plane, with a harmonic mean of 24.7."]}, "run_times": {"this_property": ["r²SCAN+rVV10 single point with band energies, 3 runs (6 atoms, 384 k-points): from 7 s (bands at 184 k-points) to 15 s (bands at 320 k-points) on 16 vCPUs (Intel Xeon), summing to 35 s.", "BoltzTraP2, band interpolation and Boltzmann transport, 2 runs (6 atoms, 4 bands): 7 s (184 irreducible k-points) and 8 s (523 irreducible k-points) on 4 vCPUs (AMD EPYC).", "Together these used 10 vCPU-minutes."]}}